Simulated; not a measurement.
{"formula": "Gd2Co7", "space_group": "R-3m", "property": "optical response and colour of a metal", "method": {"name": "r²SCAN", "program": "dft", "known_error": "In our tests on 21 metals, its reflectance near 633 nm missed the measured one by 4 percentage points in the median, but by 19 to 28 in copper, TiN and AuAl₂, and in an earlier test by 38 in VN."}, "notes": ["The spectrum is that of independent particles, without local fields or spin–orbit coupling. The free electrons' damping isn't calculated, but taken as 0.1 eV. The transitions between bands are smeared by 0.1 eV, and their lifetimes, which would smooth peaks and dips, are left out.", "A reflectance is a flat surface's at normal incidence, and the colour is that of its mirror reflection in daylight. They and ε are means over polarisations. The film is free-standing and has that mean ε, and the sunlight is AM1.5G. The sphere is far smaller than the wavelength, and a value for a range is a mean over photon energy.", "These are the figures of the magnetic order that is given, and can change much with that order. The plasma energy and colour can be far off if the moments are false. r²SCAN misplaces the f levels of Gd, so the transitions from or to them are unreliable.", "The lowest plasmon is taken as the first energy at which ε₁ rises through zero with an ε₂ under 2, or under 5 if that zero is sharp. The strongest peak of energy loss can lie far higher. Over 8 eV ε₁ often grazes zero, so the plasmon can be many eV wide, and another zero could have counted. Its energy hasn't been tested against measurement.", "The remaining notes are on the crystal's structure and ground state.", "r²SCAN puts the magnetic metals Cr, Fe and Co too low in energy beside many of their compounds, so one that has been made can seem unstable, most of all where that element is among its competing phases.", "r²SCAN can give a metal moments that are too large, or that the real one lacks, and can choose the wrong order."], "caution": "The crystal's structure or ground state is in some doubt; see the notes after the results.", "values": {"unscreened_plasma_energy_of_free_electrons_eV": 2.68, "least_unscreened_plasma_energy_over_polarisations_eV": 2.51, "polarisation_of_plasmon_and_onset": "none, as they are those of the mean ε", "lowest_plasmon_eV": 13.81, "interband_onset_eV": null, "reflectance_percent": {"450 nm": 60, "550 nm": 58, "633 nm": 58, "650 nm": 59}, "permittivity_at_633_nm": {"ε1": -1.3, "ε2": 25}, "interband_ε2": {"0.5 eV": 79, "0.75 eV": 57, "1 eV": 45, "1.25 eV": 34, "1.5 eV": 30, "2 eV": 24, "3 eV": 15, "5 eV": 7.1}, "plasmonic_quality_−ε1/ε2_at_633_nm": 0.05, "colour_CIELAB": {"L*": 81, "a*": 0, "b*": -1, "C*": 1}, "sunlight_absorbed_by_an_opaque_piece_percent": 38, "daylight_through_a_10_nm_film_percent": 18, "width_of_hyperbolic_range_eV": 0.0, "absorption_of_a_small_sphere_in_water_um2_per_um3": {"400 to 700 nm": 13, "700 to 1350 nm": 4.3}, "mean_interband_ε2_from_800_to_2500_nm": 46}, "structure": {"cell": {"a": 5.038, "c": 35.711}, "sites": [["Gd", "6c", 0, 0, 0.3505], ["Gd", "6c", 0, 0, 0.4482], ["Co", "3a", 0, 0, 0], ["Co", "6c", 0, 0, 0.115], ["Co", "6c", 0, 0, 0.2236], ["Co", "9d", 0.5, 0, 0.5], ["Co", "18h", 0.1729, 0.8271, 0.7253]], "relaxed_in": "r²SCAN", "starting_structure": "a measured one from the Crystallography Open Database"}, "ground_state": {"method": "r²SCAN", "program": "dft", "energy_above_hull_meV_per_atom": 2, "magnetic_order": "ferrimagnetic"}, "notes_on_the_results": {"notes": ["The free electrons' plasma energy is 2.68 eV (2.8 across c and 2.5 along c). The mean ε₁ first rises through zero at 1.55 eV, but with an ε₂ of 29 that is too damped to count as a plasmon. The lowest zero that is sharp, or has little loss, is the plasmon at 13.81 eV.", "The mean ε₂ of the transitions between bands is already over 1 at 0.3 eV, the lowest energy that is looked at, so no onset is given. A clear window, in which it stays under 1 just above the plasmon, is looked for only where the plasmon lies under 5 eV.", "The absorption of a small sphere of it in water has no strong, clear peak between 0.5 and 5 eV, but rises to 72 μm² per μm³ by 5 eV. The sphere's plasmon needs ε₁ near −3.5 and a small ε₂.", "From 0.99 eV to 1.71 eV, ε₁ is negative for one polarisation and positive for another. But to count as hyperbolic it has to be larger in size than ε₂ in both, and no such range is 0.05 eV wide. Within that stretch it comes nearest at 1.60 eV, where ε is 1.3 + 29i across c and −2.1 + 30i along c.", "The remaining notes are on the crystal's structure and ground state.", "Learned potentials relaxed some other structures of this formula and put them higher, and DFT didn't calculate them, so one may still be lower."]}, "run_times": {"this_property": ["r²SCAN single point with independent-particle optics (18 atoms, 432 k-points, 360 bands, k·p interpolation between the k-points, spin-polarised): 4.3 min on 16 vCPUs (AMD EPYC)."]}}